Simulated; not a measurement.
{"formula": "Sr6Sn2N", "space_group": "Fm-3m", "property": "relaxed structure and formation energy", "method": {"name": "r²SCAN", "program": "dft", "known_error": "On alloys and other crystals with few anions or none in our tests, it missed measured formation enthalpies by 0.05 eV per atom and volumes by 1.5% on average. Its competing phases and elements may have used any of our builds. Put on one zero, their energies agreed within 0.13 meV per atom in nine of ten, but about one magnetic run in fifty ended in another state."}, "notes": ["A learned potential took the relaxation's first steps, and DFT finished it. No distortion of lower symmetry was looked for, except any that an order of spins or orbitals brings, so the crystal may be unstable against one.", "The values with spin–orbit coupling rest on a further run, with no atom moved and the spins started along c. All the others leave it out.", "The formation energy is relative to fcc Sr (ferromagnetic in r²SCAN, unlike the real metal; the moments lower that metal by about 8 meV per Sr atom), grey Sn and N₂ molecules.", "Our list of phases has no other structure of this formula, so none was compared.", "Its gap is called direct or indirect in the zone of the magnetic cell, which is twice as large as the crystal's primitive cell and folds its bands.", "r²SCAN can choose the wrong magnetic order, or give one to a crystal that really has none."], "structure": {"cell": {"a": 10.568}, "sites": [["Sr", "24e", 0.2391, 0, 0], ["Sn", "8c", 0.25, 0.25, 0.25], ["N", "4a", 0, 0, 0]], "relaxed_in": "r²SCAN", "before_relaxation": {"source": "a calculated one from the Alexandria database", "space_group": "Fm-3m", "cell": {"a": 10.626}, "sites": [["Sr", "24e", 0.2394, 0, 0], ["Sn", "8c", 0.25, 0.25, 0.25], ["N", "4a", 0, 0, 0]]}}, "values": {"formation_energy_eV_per_atom": -0.763, "energy_above_hull_meV_per_atom": 0, "cohesive_energy_eV_per_atom": 3.22, "band_gap_eV": 0.43, "gap_is_direct": true, "least_direct_gap_eV": 0.43, "density_g_per_cm3": 4.37, "volume_Å3_per_atom": 32.78, "magnetic_order": "antiferromagnetic", "kind_of_order_is_decided_in_this_method": true, "net_moment_μB_per_formula_unit": 0.0, "formation_energy_with_spin_orbit_eV_per_atom": -0.763, "band_gap_with_spin_orbit_eV": 0.34, "dimensions_of_bonding": 3, "is_polar": false, "nearest_neighbours_Å": {"Sr–N": 2.53, "Sr–Sn": 3.74}, "neighbours": {"Sr": "1 N at 2.53 Å, 4 Sr at 3.57 Å and 4 Sn at 3.74 Å", "Sn": "12 Sr at 3.74 Å [cuboctahedron]", "N": "6 Sr at 2.53 Å [NSr₆ octahedron]"}, "lowest_mixture_of_other_formulas": [{"formula": "Sr9Sn3N2", "space_group": "P-3m1", "share_of_atoms": 0.778, "formation_energy_eV_per_atom": -0.791, "structure_is_from": "Alexandria"}, {"formula": "Sr2Sn", "space_group": "Pnma", "share_of_atoms": 0.167, "formation_energy_eV_per_atom": -0.753, "structure_is_from": "the Materials Project"}, {"formula": "Sr", "share_of_atoms": 0.056}], "energy_above_that_mixture_meV_per_atom": -22}, "notes_on_the_results": {"notes": ["The hull is built from a list of measured and predicted phases of these elements, in the same method. Most of those were relaxed by a learned potential and then loosely by DFT, which in a few left the potential's cell as it was. Unlike the crystal, the competing phases and elements weren't searched for opposed orders of spins that no one atom holds, which could lower some of them.", "The relaxed crystal is itself among the listed phases, one from Alexandria.", "Each spin is spread over several atoms or lies between them. The spin density's absolute value adds up to 0.96 μB per formula unit, and the moments within atomic spheres, without their signs, to 0.12. The state that counts as parallel spins has a net moment of 1.00 μB per formula unit."]}, "run_times": {"relaxation_and_ground_state": ["The learned potential PET-MAD, first guess at the structure, which DFT may not use (9 atoms): 18 s on 4 vCPUs (AMD EPYC).", "r²SCAN single point, 21 runs: from 4 s (9 atoms, 5×5×5 k-mesh, light settings) to 3.2 min (18 atoms, 512 k-points, spin-polarised) on 4 vCPUs, summing to 19 min.", "r²SCAN single point, 2 runs (18 atoms, 64 k-points, spin-polarised, light settings): 11 to 13 s each on 16 vCPUs (AMD EPYC).", "r²SCAN relaxation (9 atoms, 5×5×5 k-mesh, spin-polarised, 3 steps): 9 s on 16 vCPUs (AMD EPYC).", "r²SCAN relaxation (9 atoms, 5×5×5 k-mesh, 4 steps): 12 s on 4 vCPUs (AMD EPYC).", "r²SCAN single point with band energies, 3 runs (18 atoms, spin-polarised): from 29 s (25 k-points, bands at 7 k-points) to 3.5 min (256 k-points, bands at 39 k-points) on 4 vCPUs (Intel Xeon), summing to 5.4 min.", "r²SCAN+SOC single point with band energies (18 atoms, 25 k-points, bands at 7 k-points): 8.6 min on 4 vCPUs (Intel Xeon).", "Together these used 2.4 vCPU-hours."]}}